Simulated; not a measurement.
{"formula": "Ca2Au3Ga4Sb", "space_group": "P-4m2", "property": "relaxed structure and formation energy", "method": {"name": "r²SCAN", "program": "our DFT code", "known_error": "On alloys and other crystals with few anions or none in our tests, it missed measured formation enthalpies by 0.05 eV per atom and volumes by 1.5% on average. Its competing phases and elements may have used any of our builds. Put on one zero, their energies agreed within 0.13 meV per atom in nine of ten, but about one magnetic run in fifty ended in another state."}, "notes": ["A learned potential took the relaxation's first steps, and DFT finished it. No distortion of lower symmetry was looked for, except any that an order of spins or orbitals brings, so the crystal may be unstable against one.", "The values with spin–orbit coupling rest on a further run, with no atom moved. All the others leave it out. In our tests on six compounds, our DFT code and VASP differed by 0.01 eV per atom on average in the coupling's effect on the formation energy.", "The hull is built from a list of measured and predicted phases of these elements, in the same method. Most of those were relaxed by a learned potential and then loosely by DFT, which in a few left the potential's cell as it was.", "In our tests the cohesive energies of 22 transition metals missed by 0.4 eV per atom on average, and a compound carries its elements' errors in proportion.", "The states at the Fermi level are averaged over about 0.1 eV.", "A label such as Au1 counts that element's sites, in the structure's order.", "Our list of phases has no other structure of this formula, so none was compared."], "values": {"formation_energy_eV_per_atom": -0.53, "energy_above_hull_meV_per_atom": 80, "cohesive_energy_eV_per_atom": 3.36, "band_gap_eV": 0.0, "states_at_fermi_level_per_eV_per_atom": 0.31, "unenhanced_sommerfeld_coefficient_mJ_per_K2_per_mol_of_atoms": 0.73, "density_g_per_cm3": 8.4, "volume_Å3_per_atom": 21.18, "magnetic_order": "none", "formation_energy_with_spin_orbit_eV_per_atom": -0.546, "band_gap_with_spin_orbit_eV": 0.0, "states_at_fermi_level_with_spin_orbit_per_eV_per_atom": 0.31, "dimensions_of_bonding": 3, "is_polar": false, "nearest_neighbours_Å": {"Au–Ga": 2.48, "Ga–Sb": 2.75, "Ca–Au": 3.3}, "neighbours": {"Ca": "6 Au (4 at 3.30 and 2 at 3.67 Å), 8 Ga (4 at 3.32 and 4 at 3.44 Å) and 2 Sb at 3.67 Å", "Au1": "4 Ga at 2.75 Å, 4 Sb at 3.07 Å and 4 Ca at 3.67 Å [distorted cuboctahedron]", "Au2": "5 Ga (1 at 2.48 and 4 at 2.61 Å) and 4 Ca at 3.30 Å", "Ga1 and Ga2": "4 Au at 2.61 Å, 4 Ga at 3.07 Å and 4 Ca at 3.44 Å [distorted cuboctahedron]", "Ga3": "3 Au (1 at 2.48 and 2 at 2.75 Å), 2 Sb at 2.75 Å and 4 Ca at 3.32 Å", "Sb": "4 Ga at 2.75 Å, 4 Au at 3.07 Å and 4 Ca at 3.67 Å [distorted cuboctahedron]"}, "lowest_mixture_of_other_formulas": [{"formula": "Ca2Au3Ga5", "space_group": "Ibam", "share_of_atoms": 0.333, "formation_energy_eV_per_atom": -0.584, "structure_is_from": "Alexandria"}, {"formula": "CaAuSb", "space_group": "P6_3mc", "share_of_atoms": 0.3, "formation_energy_eV_per_atom": -0.924, "structure_is_from": "OQMD"}, {"formula": "AuGa2", "space_group": "Fm-3m", "share_of_atoms": 0.2, "formation_energy_eV_per_atom": -0.225, "structure_is_from": "the Materials Project"}, {"formula": "CaAuGa3", "space_group": "Cmcm", "share_of_atoms": 0.167, "formation_energy_eV_per_atom": -0.56, "structure_is_by_analogy": true}], "energy_above_that_mixture_meV_per_atom": 80}, "structure": {"cell": {"a": 4.34, "c": 11.248}, "sites": [["Ca", "2g", 0, 0.5, 0.2631], ["Au", "1a", 0, 0, 0], ["Au", "2g", 0, 0.5, 0.629], ["Ga", "1c", 0.5, 0.5, 0.5], ["Ga", "1d", 0, 0, 0.5], ["Ga", "2g", 0, 0.5, 0.8492], ["Sb", "1b", 0.5, 0.5, 0]], "relaxed_in": "r²SCAN", "before_relaxation": {"source": "a calculated one from the Alexandria database", "space_group": "P-4m2", "cell": {"a": 4.425, "c": 11.25}, "sites": [["Ca", "2g", 0, 0.5, 0.2613], ["Au", "1a", 0, 0, 0], ["Au", "2g", 0, 0.5, 0.6285], ["Ga", "1c", 0.5, 0.5, 0.5], ["Ga", "1d", 0, 0, 0.5], ["Ga", "2g", 0, 0.5, 0.8514], ["Sb", "1b", 0.5, 0.5, 0]]}}, "notes_on_the_results": {"notes": ["The formation energy is relative to fcc Ca, fcc Au, α-Ga and rhombohedral Sb.", "No lower state came from starting with parallel spins."]}, "run_times": {"relaxation_and_ground_state": ["The learned potential PET-MAD, first guess at the structure, which DFT may not use (10 atoms): 10 s on 4 vCPUs (AMD EPYC).", "Our DFT code, r²SCAN single point, 5 runs (10 atoms): from 12 s (144 k-points, light settings) to 22 s (384 k-points) on 4 vCPUs (AMD EPYC), summing to 86 s.", "Our DFT code, r²SCAN relaxation (10 atoms, 196 k-points, 5 steps): 13 s on 16 vCPUs (AMD EPYC).", "Our DFT code, r²SCAN single point with band energies (10 atoms, 200 k-points, bands at 121 k-points): 17 s on 16 vCPUs (AMD EPYC).", "Our DFT code, r²SCAN single point with density of states (10 atoms, 147 k-points, 1,176-point k-mesh for the density of states): 13 s on 16 vCPUs (AMD EPYC).", "Our DFT code, r²SCAN+SOC single point with density of states (10 atoms, 147 k-points, 1,176-point k-mesh for the density of states): 40 s on 16 vCPUs (AMD EPYC).", "Together these used 29 vCPU-minutes."]}}